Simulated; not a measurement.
{"formula": "Bi2AsS2", "space_group": "C2/m", "property": "point defect", "of": {"defect": "Cl on S's site", "site": ["S", "4i", 0.4737, 0, 0.7634]}, "method": {"name": "HSE06 supercell at one k-point, with the atoms held where r²SCAN+rVV10 left them after a search in PBEsol, and corrected for its size", "program": "VASP 6.6.1, with our DFT code for the band gap and the permittivities, and pydefect 0.10.1 for the correction", "known_error": "Twenty donors' levels were 0.13 eV from measured ones on average, but the eight deeper than 0.1 eV were 0.3 off and the worst 1.2."}, "notes": ["Only the nearest neighbours are listed, so longer bonds may be left out.", "A shallow level's depth isn't the hybrid's own, since the model takes its mass and permittivity from the study in r²SCAN.", "The remaining notes are on the crystal's structure and ground state.", "Without spin–orbit coupling, the gap in r²SCAN+rVV10 of a compound of Pb, Bi or Po can be far wider than the real one, as it is in PbTe and Bi₂Te₃.", "With spin–orbit coupling a gap in r²SCAN+rVV10 is usually too narrow, so it needn't be nearer the real one than the gap without."], "caution": "Some of these results are doubtful; see the notes after them.", "values": {"host_band_gap_eV": 0.68, "stable_charges": [1, 0], "transition_levels": [{"charges": "+1/0", "above_valence_band_eV": 0.68, "below_conduction_band_eV": 0.0, "kind": "shallow donor"}]}, "structure": {"cell": {"a": 10.841, "b": 4.057, "c": 12.699, "beta": 112.94}, "sites": [["Bi", "4i", 0.087, 0, 0.3975], ["Bi", "4i", 0.2736, 0, 0.8331], ["As", "4i", 0.1152, 0, 0.0088], ["S", "4i", 0.3317, 0, 0.4211], ["S", "4i", 0.4737, 0, 0.7634]], "relaxed_in": "r²SCAN+rVV10", "starting_structure": "a calculated one, made by putting other elements into a structure from the Materials Project or the Crystallography Open Database and relaxing it with the learned potential PET-OMat"}, "ground_state": {"method": "r²SCAN+rVV10", "program": "our DFT code", "energy_above_hull_meV_per_atom": 15, "magnetic_order": "none"}, "notes_on_the_results": {"notes": ["Charges from +1 to −1 were calculated, in a supercell of 50 atoms whose images lie 10.8 Å apart. There, at one mean-value k-point, away from Γ, VASP relaxed twelve defect structures with PBEsol, and then, with r²SCAN+rVV10, the best at each charge that the defect held. A relaxation stops, often at its first step in the second functional, once it is predicted to gain under 4 meV more in the first or 8 meV in the second, and that gain is counted. One that runs out of steps may have up to 50 meV left. The size correction (after Kumagai and Oba) uses a static permittivity of 17 to 65 by axis, from our DFT code's perturbation theory with r²SCAN. That functional gives this crystal a direct gap of only 0.53 eV, so the permittivity is a rough one, from a coarse k-mesh that avoids the points of high symmetry. Of two sites it is on the one that is lowest at a charge of +1, by 0.10 eV in PBEsol. Its other charges were started only there, and on another site its levels may differ.", "VASP then ran HSE06 on two of the defect's structures and on the perfect cell, with the atoms held. Those are the states that were stable in r²SCAN or might become so, and the hybrid hasn't tested any other charge. The valence-band top is the perfect cell's highest level, moved by r²SCAN's step from its k-point to the true top, and the gap of 0.7 eV is HSE06's by our DFT code. Spin–orbit coupling is left out, and may narrow that gap by up to about 1 eV.", "As the Fermi level rises through the gap, the defect's charge goes from +1 to 0. (+1/0) is shallow: no deeper state of its electron was found, and a hydrogen-like model with a calculated band mass of 0.28 free-electron masses binds it by under 0.01 eV. No negative state was found to be stable in the gap.", "Counting from the valence-band top, the study from r²SCAN+rVV10's energies, in the same gap, has (+1/0) shallow, under 0.01 eV from the conduction-band bottom by a hydrogen-like model.", "At a charge of +1, it has 3 Bi at 2.93 Å and 2 As at 3.51 Å, where S had 3 Bi at 2.64 to 2.77 Å and 2 As at 3.53 Å.", "In HSE06 some of the charge is in a band at a charge of 0, so that state is left out.", "At a charge of −1 the extra electrons spread widely from each of the search's usual starting structures that settled in PBEsol, whose conduction band lies too low. So four distorted starting structures were relaxed again at a k-point where that band lies 0.60 eV higher. The lowest structure that kept those electrons localised was relaxed in r²SCAN+rVV10 at the usual k-point, and kept them there too.", "These further numbers aren't settled. A state at a charge of 0 isn't counted, since some of the charge is in a band. If it is counted, then by HSE06's own states, at +1 and 0, (+1/0) lies 0.35 eV inside the conduction band. The energy of so spread an electron depends on the cell. At its one k-point, the perfect crystal's lowest empty level lies 0.57 eV above the conduction-band bottom, and the electron gains up to 0.10 eV by exchange with itself."]}, "run_times": {"this_property": ["Our DFT code, r²SCAN single point, 2 runs (10 atoms): 8 s (36 k-points) and 12 s (180 k-points) on 4 vCPUs (Intel Xeon).", "Our DFT code, r²SCAN single point with band energies, 3 runs (10 atoms): from 14 s (100 k-points, bands at 4 k-points) to 22 s (108 k-points, bands at 39 k-points) on 4 vCPUs, summing to 58 s.", "Our DFT code, HSE06 single point with band energies (10 atoms, 100 k-points, bands at 5 k-points): 4.3 min on 16 vCPUs (AMD EPYC).", "Our DFT code, r²SCAN DFPT permittivity and Born charges with their ground state (10 atoms, 40 k-points): 2.0 min on 16 vCPUs (AMD EPYC).", "Our DFT code, r²SCAN DFPT Γ-point phonons with their ground state (10 atoms, 40 k-points): 7.0 min on 16 vCPUs (AMD EPYC).", "pydefect, finite-size charge corrections, 13 runs: 2 to 3 s each on 4 vCPUs, summing to 30 s.", "Its runs, timed or not, include those on the perfect crystal, and the semilocal search for the defect's structures."]}}